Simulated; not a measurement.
{"formula": "Cu2ScGaO4", "space_group": "P-3m1", "property": "electric field gradients and quadrupole couplings", "method": {"name": "r²SCAN", "program": "dft", "known_error": "In our tests on 74 crystals, 83 quadrupole couplings of various elements lay typically 10% from the measured ones, and within 25% four times in five, though small ones can be far off."}, "notes": ["The gradients are for atoms at rest. Vzz is the tensor's principal value of largest size. A coupling is the size of eQVzz/h, for the isotope's tabulated quadrupole moment Q (Stone, IAEA, INDC(NDS)-0833, 2021). A site's number counts its element's sites in the structure's order.", "The remaining notes are on the crystal's structure and ground state.", "r²SCAN binds monovalent Cu in oxides too weakly against divalent Cu and the metal, by about 0.1 eV for each Cu atom in our test against measurement. So it makes Cu₂O unstable against CuO and Cu, though the real one is stable.", "r²SCAN puts Cu's and Ag's filled d levels too high, so such a compound's gap is typically 0.8 to 1.5 eV too narrow, and can close."], "structure": {"cell": {"a": 3.092, "c": 11.411}, "sites": [["Cu", "2d", "1/3", "2/3", 0.2538], ["Sc", "1a", 0, 0, 0], ["Ga", "1b", 0, 0, 0.5], ["O", "2d", "1/3", "2/3", 0.0937], ["O", "2d", "1/3", "2/3", 0.4154]], "relaxed_in": "r²SCAN", "starting_structure": "a calculated one from the Open Quantum Materials Database"}, "values": {"sites": {"Cu": {"Vzz_1e21_V_per_m2": -8.21, "asymmetry": 0.0, "Vzz_axis": "along c (towards a neighbouring O)", "isotope": "63Cu", "quadrupole_coupling_size_MHz": 43.7, "highest_NQR_line_MHz": 21.8}, "Sc": {"Vzz_1e21_V_per_m2": 2.29, "asymmetry": 0.0, "isotope": "45Sc", "quadrupole_coupling_size_MHz": 12.2, "highest_NQR_line_MHz": 2.61}, "Ga": {"Vzz_1e21_V_per_m2": 4.41, "asymmetry": 0.0, "isotope": "69Ga", "quadrupole_coupling_size_MHz": 18.2, "highest_NQR_line_MHz": 9.12}, "O1": {"Vzz_1e21_V_per_m2": 4.68, "asymmetry": 0.0, "isotope": "17O", "quadrupole_coupling_size_MHz": 2.9, "highest_NQR_line_MHz": 0.869}, "O2": {"Vzz_1e21_V_per_m2": 0.6, "asymmetry": 0.0, "isotope": "17O", "quadrupole_coupling_size_MHz": 0.37, "highest_NQR_line_MHz": 0.111}}}, "ground_state": {"method": "r²SCAN", "program": "dft", "energy_above_hull_meV_per_atom": 38, "magnetic_order": "none"}, "notes_on_the_results": {"notes": ["By Löwdin's projections, Cu's d orbitals hold 9.66 electrons, and dxy + dx²−y² − (dxz + dyz)/2 − dz² is +0.30, with z along the axis of Vzz. These counts move charge from anions to cations, so they compare only between sites with like neighbours, and to about 0.03 electron. A positive imbalance makes Vzz more positive, but uneven p orbitals, which aren't counted, often outweigh it."]}, "run_times": {"this_property": ["r²SCAN single point with electric field gradients (8 atoms, 576 k-points): 8 s on 4 vCPUs (AMD EPYC).", "r²SCAN single point (8 atoms, 576 k-points): 10 s on 4 vCPUs (AMD EPYC).", "Together these used 72 vCPU-seconds."]}}